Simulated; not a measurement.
{"material": "amorphous Zr₀.₉Ti₀.₁O₂ on 4H-SiC", "family": "amorphous insulators on GaN and silicon carbide", "design": {"channel": "4H-SiC", "host": "Zr", "guest": "Ti", "share": 0.1, "nitrogen": 0}, "what": "one cell of amorphous Zr₀.₉Ti₀.₁O₂", "formula": "Ti3Zr30O66", "method": "Quenched from the melt with the learned potential PET-MAD, which also gave the vibrations, and relaxed with its cell in r²SCAN (our DFT code). The gap with vibrations is from one snapshot, so its difference from the gap at rest is noisy. A gap is at Γ. It passes over one filled level for every 20 anions, and up to as many empty ones that are spread over fewer than ten atoms. The optical permittivity is from r²SCAN in VASP.", "check_against_measurements": {"summary": "Barriers for holes were compared with 18 photoemission values from three groups, mostly of simple oxides on GaN. A change of insulator within one group's values was 0.63 eV off, against 1.03 eV for predicting no change, but among the metal oxides alone it was hardly better than predicting no change. Barriers for electrons failed the same check (1.6 eV off, no better than no change), and oxynitrides, the interface's own dipole and the other properties are unchecked.", "properties": {"barrier for holes": {"bar": "missed, with an error in a change of 0.63 eV, where 0.5 was allowed and predicting no change gives 1.03", "least_change_taken_as_resolved": "0.65 eV"}}, "failed": {"barrier for electrons": "an error in a change of 1.63 eV, against a bar of 0.50 and 1.60 for predicting no change"}}, "known_limit": "Against 12 measured cases on GaN and SiC, ten of this method's conduction edges were within about 0.8 eV, as often high as low. MgO's was about 3 eV too low, and that of an oxide of Al and Ti 1.5 eV too high. So a change in the barrier for electrons between insulators was no better than predicting none.", "caveats": ["By our own rule, a cell is partly crystallised if its cations' strongest Bragg peak is over half a perfect crystal's. Glassy ones have 0.15 to 0.4 of it, and some lie between.", "The hybrid's gaps of these glasses can miss those of real films by about 2 eV either way. Silica's is 9.9 eV against a measured 8.9 (Afanas'ev and Stesmans, 2000), and MgO's barriers on GaN are 2.3 eV for holes and 0.1 for electrons, against a measured 1.2 and 2.8 (Supardan and colleagues, 2019)."], "quench_ps": 14.4, "partly_crystallised": false, "density_g_cm3": 5.126, "optical_permittivity_zz": 4.632, "gap_ev": {"r2scan": 3.912, "hse06": 5.16, "dielectric_dependent_pbe0": 5.593, "dielectric_dependent_pbe0_with_vibrations": 5.614}, "cations": {"Ti": {"anions_around": 6.0, "median_bond_angstrom": 1.964}, "Zr": {"anions_around": 6.567, "median_bond_angstrom": 2.127}}, "largest_force_left_ev_angstrom": 0.046, "structure_from_learned_potential": {"lattice_angstrom": [[10.852, 0.0, 0.0], [0.0, 10.852, 0.0], [0.0, 0.0, 10.852]], "sites_fractional": [["O", 0.0342, 0.0708, 0.9785], ["Zr", 0.0833, 0.5528, 0.8374], ["O", 0.905, 0.779, 0.4657], ["O", 0.8603, 0.379, 0.8064], ["Zr", 0.7821, 0.5458, 0.8793], ["Zr", 0.7264, 0.4081, 0.5668], ["O", 0.6457, 0.4496, 0.763], ["Zr", 0.0361, 0.8935, 0.3876], ["O", 0.691, 0.8114, 0.5761], ["O", 0.1884, 0.2798, 0.4732], ["Zr", 0.2159, 0.0308, 0.9745], ["O", 0.46, 0.854, 0.8337], ["O", 0.6958, 0.8898, 0.941], ["O", 0.3668, 0.1383, 0.9549], ["O", 0.5167, 0.0934, 0.2016], ["Zr", 0.3694, 0.8275, 0.4729], ["Zr", 0.4375, 0.2508, 0.0994], ["Zr", 0.5505, 0.7103, 0.2428], ["O", 0.6058, 0.535, 0.2813], ["Zr", 0.1798, 0.1583, 0.3404], ["O", 0.048, 0.0391, 0.2585], ["O", 0.3744, 0.7011, 0.3205], ["O", 0.1621, 0.4205, 0.9637], ["Ti", 0.0462, 0.426, 0.1058], ["O", 0.3298, 0.9852, 0.3611], ["O", 0.4618, 0.6414, 0.087], ["O", 0.6563, 0.689, 0.7853], ["O", 0.132, 0.0332, 0.4813], ["O", 0.3682, 0.4061, 0.1892], ["O", 0.1904, 0.9226, 0.8311], ["O", 0.7493, 0.7572, 0.254], ["O", 0.8317, 0.1363, 0.8377], ["Zr", 0.7349, 0.4158, 0.1864], ["O", 0.7177, 0.6449, 0.0313], ["O", 0.2763, 0.9114, 0.1009], ["O", 0.964, 0.2971, 0.0156], ["O", 0.5028, 0.244, 0.4454], ["O", 0.5262, 0.8663, 0.1181], ["O", 0.9454, 0.8024, 0.0088], ["Zr", 0.1879, 0.4418, 0.5644], ["Zr", 0.1802, 0.0445, 0.6632], ["Zr", 0.8828, 0.9384, 0.9139], ["Ti", 0.5717, 0.8655, 0.696], ["O", 0.0002, 0.1295, 0.6733], ["O", 0.6679, 0.0642, 0.4872], ["O", 0.3376, 0.1434, 0.6511], ["Zr", 0.8477, 0.7256, 0.6311], ["O", 0.2936, 0.1415, 0.1827], ["Zr", 0.1843, 0.6252, 0.3327], ["Zr", 0.9967, 0.2472, 0.8286], ["O", 0.7222, 0.2339, 0.6438], ["O", 0.647, 0.0128, 0.7205], ["O", 0.6086, 0.1754, 0.9971], ["O", 0.548, 0.8416, 0.3776], ["O", 0.7379, 0.3418, 0.397], ["O", 0.3528, 0.4217, 0.6893], ["O", 0.9033, 0.4974, 0.2046], ["Zr", 0.8238, 0.0643, 0.6339], ["Zr", 0.6915, 0.2683, 0.8525], ["O", 0.0784, 0.2851, 0.2217], ["O", 0.4752, 0.9491, 0.5857], ["O", 0.7976, 0.2367, 0.2036], ["Ti", 0.385, 0.9784, 0.2067], ["O", 0.41, 0.3775, 0.9538], ["O", 0.0831, 0.5384, 0.4529], ["O", 0.4252, 0.6171, 0.8601], ["O", 0.1869, 0.6223, 0.6909], ["Zr", 0.8957, 0.6875, 0.1412], ["Zr", 0.7361, 0.8846, 0.4007], ["O", 0.179, 0.1741, 0.8217], ["O", 0.0908, 0.392, 0.7257], ["O", 0.5726, 0.3126, 0.2224], ["O", 0.2573, 0.876, 0.626], ["O", 0.1676, 0.5446, 0.1623], ["Zr", 0.527, 0.1322, 0.6051], ["O", 0.0307, 0.7473, 0.2545], ["Zr", 0.9527, 0.1554, 0.1397], ["O", 0.713, 0.4012, 0.0005], ["Zr", 0.5605, 0.7407, 0.9519], ["O", 0.7216, 0.0102, 0.2629], ["O", 0.5601, 0.4841, 0.5291], ["O", 0.8859, 0.0006, 0.4674], ["O", 0.318, 0.4987, 0.4309], ["O", 0.8834, 0.9022, 0.7254], ["Zr", 0.343, 0.2693, 0.8078], ["Zr", 0.6511, 0.0127, 0.0806], ["Zr", 0.2906, 0.7581, 0.7745], ["Zr", 0.4943, 0.5457, 0.6991], ["O", 0.437, 0.7137, 0.6267], ["Zr", 0.6584, 0.1757, 0.333], ["O", 0.1846, 0.7869, 0.4293], ["O", 0.9567, 0.5481, 0.9937], ["O", 0.9221, 0.6433, 0.7858], ["O", 0.8317, 0.0317, 0.068], ["O", 0.8256, 0.5533, 0.5776], ["Zr", 0.4726, 0.4197, 0.3621], ["O", 0.5218, 0.2327, 0.7661], ["Zr", 0.3197, 0.5294, 0.0305], ["O", 0.2082, 0.6612, 0.9277]]}, "structure_after_r2scan": {"lattice_angstrom": [[10.879, 0.29, -0.139], [0.29, 10.802, 0.038], [-0.139, 0.038, 10.86]], "sites_fractional": [["O", 0.0395, 0.0471, 0.9864], ["Zr", 0.0884, 0.5551, 0.8389], ["O", 0.9022, 0.7846, 0.4689], ["O", 0.8477, 0.377, 0.777], ["Zr", 0.7835, 0.544, 0.8743], ["Zr", 0.7327, 0.4064, 0.5818], ["O", 0.6352, 0.451, 0.765], ["Zr", 0.0318, 0.8977, 0.3882], ["O", 0.681, 0.8065, 0.5666], ["O", 0.1683, 0.2785, 0.4786], ["Zr", 0.2215, 0.0247, 0.9766], ["O", 0.4604, 0.8546, 0.8282], ["O", 0.7003, 0.89, 0.9415], ["O", 0.3599, 0.1449, 0.9661], ["O", 0.5268, 0.096, 0.2062], ["Zr", 0.3704, 0.8263, 0.4732], ["Zr", 0.4401, 0.254, 0.1056], ["Zr", 0.5497, 0.7124, 0.2392], ["O", 0.6156, 0.5361, 0.2798], ["Zr", 0.1785, 0.1566, 0.3452], ["O", 0.0499, 0.0418, 0.2594], ["O", 0.3928, 0.6775, 0.3368], ["O", 0.1776, 0.4197, 0.9636], ["Ti", 0.0559, 0.4226, 0.1002], ["O", 0.3219, 0.9996, 0.3744], ["O", 0.4623, 0.6497, 0.0844], ["O", 0.6698, 0.6948, 0.7886], ["O", 0.1232, 0.0334, 0.4839], ["O", 0.3748, 0.4199, 0.1868], ["O", 0.1983, 0.92, 0.8317], ["O", 0.7447, 0.7565, 0.2576], ["O", 0.8304, 0.1351, 0.8382], ["Zr", 0.7359, 0.4207, 0.1733], ["O", 0.7177, 0.6321, 0.0358], ["O", 0.2947, 0.9236, 0.1177], ["O", 0.9788, 0.2896, 0.002], ["O", 0.5025, 0.252, 0.4436], ["O", 0.5392, 0.8646, 0.1091], ["O", 0.9387, 0.7866, 0.008], ["Zr", 0.1794, 0.4399, 0.5625], ["Zr", 0.1794, 0.0458, 0.6622], ["Zr", 0.885, 0.9331, 0.9163], ["Ti", 0.5724, 0.8661, 0.6954], ["O", 0.9934, 0.1272, 0.6706], ["O", 0.6599, 0.0605, 0.4869], ["O", 0.3295, 0.1471, 0.6545], ["Zr", 0.8438, 0.7223, 0.6293], ["O", 0.306, 0.157, 0.2025], ["Zr", 0.1905, 0.6211, 0.3322], ["Zr", 0.9898, 0.2486, 0.8165], ["O", 0.7033, 0.2271, 0.6492], ["O", 0.6433, 0.01, 0.7201], ["O", 0.6053, 0.1763, 0.9997], ["O", 0.527, 0.8674, 0.3522], ["O", 0.752, 0.3256, 0.4205], ["O", 0.3417, 0.4173, 0.6885], ["O", 0.9032, 0.4944, 0.1992], ["Zr", 0.8182, 0.0621, 0.6353], ["Zr", 0.6801, 0.2638, 0.8505], ["O", 0.08, 0.2849, 0.2144], ["O", 0.4705, 0.9503, 0.5841], ["O", 0.8058, 0.2435, 0.2047], ["Ti", 0.399, 0.99, 0.2294], ["O", 0.4172, 0.3785, 0.954], ["O", 0.0815, 0.5509, 0.4489], ["O", 0.4301, 0.6185, 0.8564], ["O", 0.1834, 0.6247, 0.6916], ["Zr", 0.8921, 0.6836, 0.1489], ["Zr", 0.7328, 0.8878, 0.4005], ["O", 0.1723, 0.1689, 0.8258], ["O", 0.0904, 0.3929, 0.7289], ["O", 0.5808, 0.3182, 0.2259], ["O", 0.2542, 0.8748, 0.6221], ["O", 0.1618, 0.5469, 0.16], ["Zr", 0.5185, 0.1366, 0.6018], ["O", 0.0226, 0.7521, 0.2577], ["Zr", 0.9556, 0.1544, 0.1316], ["O", 0.7225, 0.3943, 0.9898], ["Zr", 0.5657, 0.7451, 0.9511], ["O", 0.7347, 0.0134, 0.2633], ["O", 0.5627, 0.4845, 0.5299], ["O", 0.8794, 0.0053, 0.4672], ["O", 0.3105, 0.4852, 0.4334], ["O", 0.88, 0.8985, 0.7261], ["Zr", 0.3306, 0.2693, 0.8157], ["Zr", 0.6554, 0.0115, 0.0824], ["Zr", 0.2909, 0.7556, 0.7717], ["Zr", 0.4784, 0.5338, 0.6933], ["O", 0.4326, 0.7085, 0.6235], ["Zr", 0.6723, 0.182, 0.3385], ["O", 0.1933, 0.7902, 0.415], ["O", 0.958, 0.535, 0.9856], ["O", 0.922, 0.6359, 0.7823], ["O", 0.8334, 0.0341, 0.0655], ["O", 0.823, 0.5543, 0.5709], ["Zr", 0.4777, 0.4315, 0.3618], ["O", 0.5097, 0.2311, 0.7686], ["Zr", 0.3279, 0.5338, 0.028], ["O", 0.2099, 0.6648, 0.9273]]}, "run_times": ["r²SCAN and HSE06 on the channel's crystal in our DFT code (8 atoms): 8 s on 16 vCPUs (Intel Xeon).", "melt, quench and vibrations of the glass with PET-MAD, 6 runs (99 atoms): 1,673 to 2,534 s each on 4 vCPUs (AMD EPYC, Intel Xeon).", "r²SCAN relaxation of the glass in our DFT code, 6 runs (99 atoms): 88 to 442 s each on 16 vCPUs (AMD EPYC, Intel Xeon).", "levels of the glass in our DFT code, once with HSE06 and twice with dielectric-dependent PBE0, 6 runs (99 atoms): 208 to 513 s each on 16 vCPUs (AMD EPYC, Intel Xeon).", "melt and quench of the insulator on the channel with PET-MAD, 10 runs (273 atoms): 1,395 to 2,057 s each on 16 vCPUs (AMD EPYC).", "r²SCAN relaxation of the stack in our DFT code, 10 runs (369 atoms): 196 to 669 s each on 16 vCPUs (Intel Xeon)."]}